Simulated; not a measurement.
{"formula": "Hf4CoGe", "space_group": "P4/mcc", "property": "electric field gradients and quadrupole couplings", "method": {"name": "r²SCAN", "program": "dft", "known_error": "In our tests on 74 crystals, none a known magnet or with a U, 83 quadrupole couplings lay typically 10% from the measured ones, but small ones can be far off, and in four salts with nearly degenerate d orbitals Fe's Mössbauer splittings were mostly 1.6 to 3 times too large."}, "notes": ["The gradients are for atoms at rest. Vzz is the tensor's principal value of largest size. A coupling is the size of eQVzz/h, for the isotope's tabulated quadrupole moment Q (Stone, IAEA, INDC(NDS)-0833, 2021).", "Spin–orbit coupling is left out, which can move the gradients at and beside Hf. In our tests it moved some heavy elements' by next to nothing, and Bi's in Bi₂Se₃ by over half.", "The gradients are those of the magnetic state, whose order, uneven filling of the orbitals or slight distortion can give a site a gradient or an asymmetry that the structure's symmetry forbids. Where it makes a site's atoms differ, the largest is given. An NQR line leaves out the hyperfine field of that order, which would split it.", "The remaining notes are on the crystal's structure and ground state.", "r²SCAN puts the magnetic metals Cr, Fe and Co too low in energy beside many of their compounds, so one that has been made can seem unstable, most of all where that element is among its competing phases."], "caution": "Some of these results are doubtful; see the notes after them.", "values": {"sites": {"Hf": {"Vzz_1e21_V_per_m2": 12.2, "asymmetry": 0.13, "isotope": "177Hf", "quadrupole_coupling_size_MHz": 996, "highest_NQR_line_MHz": 213}, "Co": {"Vzz_1e21_V_per_m2": -1.47, "asymmetry": 0.0, "Vzz_axis": "along c (towards a neighbouring Co)", "isotope": "59Co", "quadrupole_coupling_size_MHz": 15.0, "highest_NQR_line_MHz": 3.21}, "Ge": {"Vzz_1e21_V_per_m2": 13.4, "asymmetry": 0.0, "isotope": "73Ge", "quadrupole_coupling_size_MHz": 63.7, "highest_NQR_line_MHz": 10.6}}}, "structure": {"cell": {"a": 6.44, "c": 5.388}, "sites": [["Hf", "8m", 0.1508, 0.3241, 0], ["Co", "2a", 0, 0, 0.25], ["Ge", "2c", 0.5, 0.5, 0.25]], "relaxed_in": "r²SCAN", "starting_structure": "a calculated one from the Alexandria database"}, "ground_state": {"method": "r²SCAN", "program": "dft", "energy_above_hull_meV_per_atom": 69, "magnetic_order": "ferromagnetic", "kind_of_order_is_decided_in_this_method": false}, "notes_on_the_results": {"notes": ["By Löwdin's projections, Co's d orbitals hold 7.88 electrons, and dxy + dx²−y² − (dxz + dyz)/2 − dz² is +0.04, with z along the axis of Vzz. These counts move charge from anions to cations, so they compare only between sites with like neighbours, and to about 0.03 electron. A positive imbalance makes Vzz more positive, but uneven p orbitals, which aren't counted, often outweigh it.", "At Hf and Ge, a coarser mesh of k-points may change the gradient by up to a quarter, or by 0.04 × 10²¹ V/m² where it is small.", "The remaining notes are on the crystal's structure and ground state.", "The magnetic order is undecided, since the lowest states are too close to rank with confidence. DFT often gives a metal weak moments that the real one lacks, so this one's may not be real."]}, "run_times": {"this_property": ["r²SCAN single point with electric field gradients, 2 runs (12 atoms, spin-polarised): 65 s (384 k-points) and 2.1 min (784 k-points) on 16 vCPUs (AMD EPYC).", "r²SCAN single point (12 atoms, 384 k-points, spin-polarised): 4.7 min on 16 vCPUs (Intel Xeon).", "Together these used 2.1 vCPU-hours."]}}